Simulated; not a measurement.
{"formula": "Ti3Rh5", "space_group": "Cmmm", "property": "orbital make-up of the electronic states", "method": {"name": "r²SCAN, with Löwdin's projections of the states", "program": "our DFT code", "known_error": "In our tests on 61 crystals, our DFT code and VASP agreed within 0.05 eV on a centre and 1 point on a share nine times in ten, but another choice of orbitals often changes a share by 10 to 60% of itself, and typically moves a centre by 0.1 eV, or by 0.3 for an early metal's d and 0.7 for a metal's p."}, "notes": ["Our DFT code projects the states on free atoms' orbitals, made orthogonal by Löwdin's method, and our own script averages over energy, so counts and shares are approximate.", "A shell's centre is the mean energy of the middle 80% of its filled states, over all its element's atoms, and its marks are the means around their 10% and 90% points. Its count includes its share of the bonds, so a formally empty shell has one too.", "Energies are from the Fermi level, and states are counted down to −12 eV, or −17 for Ti 3d. A shell may have gaps between its marks, so its centre is a mean and needn't be a level. Weight in a distant band can pull a mark far out, and the centre too.", "Densities of states are of both spins, and are converged to about 5%, except beside narrow peaks and in dips. Those at the Fermi level are averaged over about 0.1 eV, so beside a steep edge they take in its tail.", "The rest of the states lies in shells that aren't named, such as most elements' outer s, or in no orbital, as between the atoms. Most metals' empty p shells aren't projected on, so their neighbours' counts and shares take in part of that weight."], "structure": {"cell": {"a": 7.012, "b": 8.136, "c": 4.027}, "sites": [["Ti", "2a", 0, 0, 0], ["Ti", "4j", 0, 0.2915, 0.5], ["Rh", "2b", 0.5, 0, 0], ["Rh", "4e", 0.25, 0.25, 0], ["Rh", "4h", 0.2136, 0, 0.5]], "relaxed_in": "r²SCAN", "starting_structure": "a calculated one from the Alexandria database"}, "values": {"filled_shells": {"Ti 3d": {"electrons_per_atom": 2.7, "centre_eV": -2.73, "lower_mark_eV": -4.8, "upper_mark_eV": -0.6}, "Rh 4d": {"electrons_per_atom": 8.3, "centre_eV": -3.08, "lower_mark_eV": -4.9, "upper_mark_eV": -1.1}}, "states_at_the_fermi_level_per_eV_per_atom": 0.5, "mean_states_per_eV_per_atom_in_ranges_from_the_fermi_level": {"−1.5 to 0 eV": 0.83, "−0.3 to 0 eV": 0.47, "0 to 0.3 eV": 0.48, "0 to 1.5 eV": 1.02}, "shares_at_the_fermi_level_percent": {"Rh 4d": 59, "Ti 3d": 27, "the rest": 14}, "states_at_the_fermi_level_per_eV_per_atom_of_its_element": {"Ti 3d": 0.36, "Rh 4d": 0.48}}, "ground_state": {"method": "r²SCAN", "program": "our DFT code", "energy_above_hull_meV_per_atom": 17, "magnetic_order": "none"}, "notes_on_the_results": {"notes": ["Within 1.5 eV of the Fermi level the density of states, per eV and atom and averaged over about 0.1 eV, is highest (1.63) at +1.05 eV. Within 1.5 eV of the Fermi level it is lowest (0.45) at +0.20 eV.", "The remaining notes are on the crystal's structure and ground state.", "The crystal lies 17 meV per atom above another structure of this formula, a measured one (COD 1523696) in space group Pbam."]}, "run_times": {"this_property": ["Our DFT code, r²SCAN single point with density of states (8 atoms, 441 k-points, 2,704-point k-mesh for the density of states): 21 s on 16 vCPUs (AMD EPYC)."]}}